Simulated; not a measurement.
{"formula": "CoP2", "space_group": "P2_1/c", "property": "infrared spectrum", "method": {"name": "r²SCAN, from the harmonic vibrations at Γ and the Born charges", "program": "dft", "known_error": "In our tests of r²SCAN on 200 measured infrared and Raman lines of 41 crystals, half of the frequencies were within 1.6% and nine in ten within 7%, soft ones worst, but no intensity was compared with a measurement."}, "notes": ["By symmetry, the optical modes are 9Ag + 9Bg, seen in Raman spectra alone; and 8Au + 7Bu, seen in infrared spectra alone.", "The lines are at their harmonic, transverse frequencies. Stability away from Γ wasn't calculated. Intensities are areas, averaged over directions and for a mole of the formula as it's written. A relative one has the largest as 100, and is null where symmetry forbids the line. Brackets give the direction of the field that is absorbed. Only the main shares of the kinetic energy are given. A line with no motion named may still stretch bonds."], "caution": "The crystal's structure or ground state is in some doubt; see the notes after the results.", "structure": {"cell": {"a": 5.519, "b": 5.523, "c": 5.586, "beta": 114.34}, "sites": [["Co", "4e", 0.2279, 0.0019, 0.2123], ["P", "4e", 0.1607, 0.1279, 0.8187], ["P", "4e", 0.3424, 0.6262, 0.1327]], "relaxed_in": "r²SCAN", "starting_structure": "a measured one from the Crystallography Open Database"}, "values": {"infrared_active_lines": 15, "strongest_line_cm-1": 357, "its_intensity_km_per_mol": 638, "total_intensity_km_per_mol": 2599, "highest_polar_longitudinal_frequency_cm-1": 490, "lines": [{"frequency_cm-1": 167, "symmetry": "Bg", "relative_intensity": null, "raman_active": true, "kinetic_energy": "P 60%, Co 40%"}, {"frequency_cm-1": 170, "symmetry": "Ag", "relative_intensity": null, "raman_active": true, "kinetic_energy": "P 61%, Co 39%"}, {"frequency_cm-1": 215, "symmetry": "Bg", "relative_intensity": null, "raman_active": true, "kinetic_energy": "Co 54%, P 46%"}, {"frequency_cm-1": 219, "symmetry": "Ag", "relative_intensity": null, "raman_active": true, "kinetic_energy": "Co 53%, P 47%"}, {"frequency_cm-1": 224, "symmetry": "Au (∥ b)", "relative_intensity": 0, "raman_active": false, "kinetic_energy": "Co 57%, P 43%"}, {"frequency_cm-1": 236, "symmetry": "Au (∥ b)", "relative_intensity": 4, "raman_active": false, "kinetic_energy": "P 54%, Co 46%"}, {"frequency_cm-1": 281, "symmetry": "Ag", "relative_intensity": null, "raman_active": true, "kinetic_energy": "P 98%"}, {"frequency_cm-1": 295, "symmetry": "Bg", "relative_intensity": null, "raman_active": true, "kinetic_energy": "P 92%"}, {"frequency_cm-1": 296, "symmetry": "Bu (⊥ b)", "relative_intensity": 0, "raman_active": false, "kinetic_energy": "Co 90%"}, {"frequency_cm-1": 298, "symmetry": "Ag", "relative_intensity": null, "raman_active": true, "kinetic_energy": "Co 68%, P 32%"}, {"frequency_cm-1": 298, "symmetry": "Au (∥ b)", "relative_intensity": 2, "raman_active": false, "kinetic_energy": "P 62%, Co 38%", "motion": "stretches Co–P"}, {"frequency_cm-1": 309, "symmetry": "Bg", "relative_intensity": null, "raman_active": true, "kinetic_energy": "Co 67%, P 33%"}, {"frequency_cm-1": 317, "symmetry": "Au (∥ b)", "relative_intensity": 5, "raman_active": false, "kinetic_energy": "P 55%, Co 45%", "motion": "stretches Co–P"}, {"frequency_cm-1": 326, "symmetry": "Bu (⊥ b)", "relative_intensity": 41, "raman_active": false, "kinetic_energy": "P 75%, Co 25%"}, {"frequency_cm-1": 327, "symmetry": "Ag", "relative_intensity": null, "raman_active": true, "kinetic_energy": "Co 56%, P 44%"}, {"frequency_cm-1": 330, "symmetry": "Bg", "relative_intensity": null, "raman_active": true, "kinetic_energy": "P 51%, Co 49%"}, {"frequency_cm-1": 347, "symmetry": "Bu (⊥ b)", "relative_intensity": 73, "raman_active": false, "kinetic_energy": "P 78%, Co 22%", "motion": "stretches Co–P"}, {"frequency_cm-1": 353, "symmetry": "Au (∥ b)", "relative_intensity": 33, "raman_active": false, "kinetic_energy": "P 75%, Co 25%", "motion": "stretches Co–P"}, {"frequency_cm-1": 357, "symmetry": "Bu (⊥ b)", "relative_intensity": 100, "raman_active": false, "kinetic_energy": "P 67%, Co 33%", "motion": "stretches Co–P"}, {"frequency_cm-1": 360, "symmetry": "Bg", "relative_intensity": null, "raman_active": true, "kinetic_energy": "P 63%, Co 37%", "motion": "stretches Co–P"}, {"frequency_cm-1": 362, "symmetry": "Ag", "relative_intensity": null, "raman_active": true, "kinetic_energy": "P 70%, Co 30%", "motion": "stretches Co–P"}, {"frequency_cm-1": 375, "symmetry": "Bu (⊥ b)", "relative_intensity": 29, "raman_active": false, "kinetic_energy": "P 85%, Co 15%", "motion": "stretches Co–P"}, {"frequency_cm-1": 378, "symmetry": "Ag", "relative_intensity": null, "raman_active": true, "kinetic_energy": "P 70%, Co 30%", "motion": "stretches Co–P"}, {"frequency_cm-1": 386, "symmetry": "Bg", "relative_intensity": null, "raman_active": true, "kinetic_energy": "P 59%, Co 41%", "motion": "stretches Co–P"}, {"frequency_cm-1": 389, "symmetry": "Au (∥ b)", "relative_intensity": 31, "raman_active": false, "kinetic_energy": "P 79%, Co 21%", "motion": "stretches Co–P"}, {"frequency_cm-1": 423, "symmetry": "Ag", "relative_intensity": null, "raman_active": true, "kinetic_energy": "P 80%, Co 20%", "motion": "stretches Co–P"}, {"frequency_cm-1": 439, "symmetry": "Au (∥ b)", "relative_intensity": 22, "raman_active": false, "kinetic_energy": "P 88%", "motion": "stretches Co–P"}, {"frequency_cm-1": 442, "symmetry": "Bu (⊥ b)", "relative_intensity": 24, "raman_active": false, "kinetic_energy": "P 90%", "motion": "stretches Co–P"}, {"frequency_cm-1": 458, "symmetry": "Ag", "relative_intensity": null, "raman_active": true, "kinetic_energy": "P 99%", "motion": "stretches P–P"}, {"frequency_cm-1": 468, "symmetry": "Bu (⊥ b)", "relative_intensity": 29, "raman_active": false, "kinetic_energy": "P 93%"}, {"frequency_cm-1": 470, "symmetry": "Au (∥ b)", "relative_intensity": 13, "raman_active": false, "kinetic_energy": "P 92%"}, {"frequency_cm-1": 477, "symmetry": "Bg", "relative_intensity": null, "raman_active": true, "kinetic_energy": "P 97%", "motion": "stretches Co–P"}, {"frequency_cm-1": 496, "symmetry": "Bg", "relative_intensity": null, "raman_active": true, "kinetic_energy": "P 100%", "motion": "stretches P–P"}]}, "ground_state": {"method": "r²SCAN", "program": "dft", "energy_above_hull_meV_per_atom": 0, "magnetic_order": "none"}, "notes_on_the_results": {"notes": ["The Born charges, as means over directions and each element's atoms, are −5.11 for Co and 2.55 for P.", "The remaining notes are on the crystal's structure and ground state.", "Learned potentials relaxed some other structures of this formula and put them higher, and DFT didn't calculate them, so one may still be lower.", "At its size, the gap in r²SCAN is typically 20 to 40% too narrow, by our tests, and can be under half the real one."]}, "run_times": {"this_property": ["r²SCAN DFPT Γ-point phonons, permittivity and Born charges with their ground state (12 atoms, 252 k-points, 252-point k-mesh for the density and further k-points of its own for the field's response): 74 s on 16 vCPUs (AMD EPYC)."]}}